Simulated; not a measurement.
{"formula": "V3Rh3Pt2", "space_group": "Pmmm", "property": "magnetocrystalline anisotropy and orbital moments", "method": {"name": "r²SCAN with spin–orbit coupling, in the projected form, by second variation, summed by tetrahedra, without the spins' canting", "program": "dft", "known_error": "On 20 ferromagnetic metals in our tests, given their measured structures and orders, it had the measured easy direction for 16 and the anisotropy constant within a factor of two for 10, but another order can reverse its sign. r²SCAN has no unique form for spins that can tilt. On 60 random magnets with small cells, in the DFT code but with smearing, older PAW data and coarser k-meshes, the spin–orbit part in its multicollinear form, which we trust less, differed from the projected form's by a median of 21%, and had the other sign for 6."}, "notes": ["With so heavy an element, second variation can be a third off a self-consistent result.", "The anisotropy is for 0 K, and includes the dipolar energy. We haven't tested the orbital moments against measurements.", "The remaining notes are on the crystal's structure and ground state.", "r²SCAN can give a metal moments that are too large, or that the real one lacks, and can choose the wrong order."], "caution": "The crystal's structure or ground state is in some doubt; see the notes after the results.", "structure": {"cell": {"a": 3.8, "b": 3.828, "c": 7.647}, "sites": [["V", "1a", 0, 0, 0], ["V", "2r", 0, 0.5, 0.2574], ["Rh", "1c", 0, 0, 0.5], ["Rh", "1f", 0.5, 0.5, 0], ["Rh", "1h", 0.5, 0.5, 0.5], ["Pt", "2s", 0.5, 0, 0.2482]], "relaxed_in": "r²SCAN", "starting_structure": "a calculated one from the Alexandria database"}, "values": {"anisotropy_constant_MJ_per_m3": 1.17, "anisotropy_energy_meV_per_magnetic_atom": 0.27, "easy_axis": "a", "hard_axis": "[0 −0.59 1]", "direction_is_clear_of_the_k_point_error": true, "orbital_moments_μB": {"spins along a": {"V1": 0.0, "V2": -0.005, "Rh1": 0.008}, "spins along [0 1 0.15]": {"V1": 0.03, "V2": -0.003, "Rh1": 0.014}}}, "ground_state": {"method": "r²SCAN", "program": "dft", "energy_above_hull_meV_per_atom": 37, "magnetic_order": "antiferromagnetic"}, "notes_on_the_results": {"notes": ["In the calculated order, spins are opposed in half of the V1–V2 pairs at 2.75 Å and in all of the V2–V2 pairs at 3.71 Å. An element's sites are numbered as they come in the structure. The real crystal's pattern can be another.", "Spin–orbit coupling is added to the collinear state by second variation. In r²SCAN the spin moments within atomic spheres are V1 ±1.41, V2 ±0.97, Rh1 ±0.04 μB.", "The easiest direction is a. Spins along [0 1 0.15] cost 0.271 meV per magnetic atom more, and along [0 −0.59 1], the hardest, 0.311. The barrier between the first two is K = 1.17 MJ/m³, to within about 0.04 from the k-points and how they are summed. The order has less symmetry than the crystal, and these directions are for one of its domains.", "In meV per magnetic atom, the energy along [0 1 0.15] less that along a is made of +0.271 from spin–orbit coupling in second variation with smearing, +0.005 from removing the smearing and −0.005 from the dipolar fields between the atoms (without a sample's shape). Half the change in each element's spin–orbit energy is V +0.024, Rh −0.016, Pt +0.250. That splits what two elements cause together equally between them, and would add up to the first part if second order were exact.", "Orbital moments are means over a site's atoms, projected on orthogonalised (Löwdin) atomic orbitals, in second variation, and positive where parallel to the atom's spin.", "The dipolar part is summed over the spin density of the run without spin–orbit coupling. It leaves out each atom's field on itself, taking an atom to be all the points that lie nearest to it.", "In its projected form, r²SCAN sees the spin density only along the direction that is being tested, so a tilt of the spins away from that direction has no exchange field. Symmetry lets the spins cant when they lie along some of these directions. The projected form leaves out the energy of that canting, which can exceed the whole anisotropy, and reverse its sign.", "The finest k-mesh has 1,568 points. The directions' energies are summed on it by tetrahedra, which have no smearing but converge more slowly with the k-mesh. The density, the spin and orbital moments and the elements' shares have a Gaussian smearing of 0.1 eV. The PAW data and the cutoff, of 627 eV, are the defaults of the DFT code.", "The remaining notes are on the crystal's structure and ground state.", "In its magnetic order, a distortion strains the crystal by up to 0.2% and shifts atoms by up to 0.01 Å, which is averaged out in the structure that is given."]}, "run_times": {"this_property": ["r²SCAN single point (16 atoms, 196 k-points, spin-polarised): 44 s on 8 vCPUs (Intel Xeon).", "NumPy and SciPy, dipolar sum over the spin density: 6 s on 8 vCPUs (Intel Xeon).", "r²SCAN single point with force-theorem magnetic anisotropy, continued from the converged state (16 atoms, 196 k-points, 1,568-point k-mesh for the non-self-consistent bands, spin-polarised): 10 min on 8 vCPUs (Intel Xeon).", "Together these used 89 vCPU-minutes."]}}